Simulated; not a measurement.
{"series": "Permittivity and gap: perovskite SrMO₃ with 2 Na for Sr and 1 O vacancy in 8 formula units, in the lowest arrangement found, stress-free", "what_changes": "M", "about": "These values are gathered from the members' own records, and the series may have further members that aren't given here. A pair of members is compared in the methods that have both. The methods disagree on it if two put it in opposite orders, each by more than any stated margin, and it's otherwise too close to tell if one is within that margin. Signs are counted likewise. A percentage is null where the mean size is within the margin. Agreement between methods doesn't show that they're right.", "quantities": [{"quantity": "1000 over the mean static permittivity", "methods_and_checks": [{"for": ["Hf", "Zr"], "about": "DFT in VASP at 0 K, in small ordered cells, from structures that the learned potential PET-MAD proposed. Each functional has its own relaxations. A ferroelectric cell's permittivity is that of one frozen domain. So a dopant or strain that makes it more polar can lower it here, and yet raise it at room temperature, by bringing the Curie point nearer. No such permittivity has a check against measurements. Of the checks against measurements that bear on such cells, r²SCAN+rVV10 passed 2 and missed 1, as the members' records say. It missed the check of changes with doping and alloying. A doped cell is one arrangement in one shape of cell, either of which can decide the sign of a change."}, {"for": ["Ti"], "about": "DFT in VASP at 0 K, in small ordered cells, from structures that the learned potential PET-MAD proposed. Each functional has its own relaxations. A ferroelectric cell's permittivity is that of one frozen domain. So a dopant or strain that makes it more polar can lower it here, and yet raise it at room temperature, by bringing the Curie point nearer. No such permittivity has a check against measurements. Of the checks against measurements that bear on such cells, r²SCAN+rVV10 passed 2 and missed 3, as the members' records say. It missed the check of changes with doping and alloying. A doped cell is one arrangement in one shape of cell, either of which can decide the sign of a change. Undoped SrTiO₃ is slightly ferroelectric here in r²SCAN+rVV10 and PBEsol, but not in the LDA, so a change that undoes this can raise its permittivity. The real crystal isn't polar even when cold, because of its ions' quantum motion, which is left out here."}], "members": [{"member": "Hf", "note": "As the cell repeats, its added Na atoms form endless rows of sites under 4 Å apart. By formal charges, its ions' shifts give a polarisation in µC/cm² of 4.6 in r²SCAN+rVV10, 5.2 in PBEsol and 6.1 in the LDA.", "r²SCAN+rVV10": 40.0, "PBEsol": 35.9, "LDA": 38.9}, {"member": "Ti", "note": "As the cell repeats, its added Na atoms form endless rows of sites under 4 Å apart. By formal charges, its ions' shifts give a polarisation in µC/cm² of 9.9 in r²SCAN+rVV10, 12.4 in PBEsol and 7.5 in the LDA. In the LDA a direction is too flat to resolve, so the value may be as low as 0. Its own record lists a doubt.", "r²SCAN+rVV10": 4.1, "PBEsol": 3.9, "LDA": 0.3}, {"member": "Zr", "note": "As the cell repeats, its added Na atoms form endless rows of sites under 4 Å apart. By formal charges, its ions' shifts give a polarisation in µC/cm² of 5.9 in r²SCAN+rVV10, 6.4 in PBEsol and 7.4 in the LDA. Its own record lists a doubt.", "r²SCAN+rVV10": 31.4, "PBEsol": 28.4, "LDA": 31.9}], "agreement": {"margin": 0.5, "all methods": {"on_each_member's_sign": {"agree": 2, "disagree": 0, "too_close_to_tell": 1}, "on_each_pair's_order": {"agree": 3, "disagree": 0}}, "PBEsol against r²SCAN+rVV10": {"on_each_member's_sign": {"agree": 3, "disagree": 0}, "on_each_pair's_order": {"agree": 3, "disagree": 0}, "mean_difference": -2.43, "mean_absolute_difference_as_percent_of_the_mean_size": 9.7, "mean_absolute_difference_in_changes_between_members_as_percent_of_their_mean_size": 10.9}, "LDA against r²SCAN+rVV10": {"on_each_member's_sign": {"agree": 2, "disagree": 0, "too_close_to_tell": 1}, "on_each_pair's_order": {"agree": 3, "disagree": 0}, "mean_difference": -1.47, "mean_absolute_difference_as_percent_of_the_mean_size": 7.2, "mean_absolute_difference_in_changes_between_members_as_percent_of_their_mean_size": 12.0}}}, {"quantity": "the permittivity between fields of ±1 MV/cm along the most polarisable axis", "methods_and_checks": [{"for": ["Hf", "Zr"], "about": "DFT in VASP at 0 K, in small ordered cells, from structures that the learned potential PET-MAD proposed. Each functional has its own relaxations. For such cells it has no check against measurements. A doped cell is one arrangement in one shape of cell, either of which can decide the sign of a change."}, {"for": ["Ti"], "about": "DFT in VASP at 0 K, in small ordered cells, from structures that the learned potential PET-MAD proposed. Each functional has its own relaxations. Of the checks against measurements that bear on such cells, r²SCAN+rVV10 passed none and missed 1, as the members' records say. A doped cell is one arrangement in one shape of cell, either of which can decide the sign of a change."}], "members": [{"member": "Hf", "note": "As the cell repeats, its added Na atoms form endless rows of sites under 4 Å apart.", "r²SCAN+rVV10": 25.5, "PBEsol": 29.1, "LDA": 26.7}, {"member": "Ti", "note": "As the cell repeats, its added Na atoms form endless rows of sites under 4 Å apart. The field switches it in r²SCAN+rVV10 and PBEsol. Its own record lists a doubt.", "r²SCAN+rVV10": 186.0, "PBEsol": 196.0, "LDA": 176.0}, {"member": "Zr", "note": "As the cell repeats, its added Na atoms form endless rows of sites under 4 Å apart. Its own record lists a doubt.", "r²SCAN+rVV10": 32.4, "PBEsol": 37.7, "LDA": 32.9}], "agreement": {"margin": 5.3, "all methods": {"on_each_member's_sign": {"agree": 3, "disagree": 0}, "on_each_pair's_order": {"agree": 3, "disagree": 0}}, "PBEsol against r²SCAN+rVV10": {"on_each_member's_sign": {"agree": 3, "disagree": 0}, "on_each_pair's_order": {"agree": 3, "disagree": 0}, "mean_difference": 6.3, "mean_absolute_difference_as_percent_of_the_mean_size": 7.7, "mean_absolute_difference_in_changes_between_members_as_percent_of_their_mean_size": 4.0}, "LDA against r²SCAN+rVV10": {"on_each_member's_sign": {"agree": 3, "disagree": 0}, "on_each_pair's_order": {"agree": 3, "disagree": 0}, "mean_difference": -2.77, "mean_absolute_difference_as_percent_of_the_mean_size": 4.8, "mean_absolute_difference_in_changes_between_members_as_percent_of_their_mean_size": 7.0}}}, {"quantity": "the gap, in eV", "methods_and_checks": ["DFT in VASP at 0 K, in small ordered cells, from structures that the learned potential PET-MAD proposed. Each functional has its own relaxations, but for the hybrids and any G₀W₀, which are on the r²SCAN+rVV10 structures. Of the checks against measurements that bear on such cells, HSE06 passed 1 and missed none, as the members' records say. A doped cell is one arrangement in one shape of cell, either of which can decide the sign of a change."], "members": [{"member": "Hf", "note": "As the cell repeats, its added Na atoms form endless rows of sites under 4 Å apart.", "r²SCAN+rVV10": 3.16, "PBEsol": 2.82, "LDA": 2.85, "HSE06": 4.27, "dielectric-dependent hybrid": 4.87}, {"member": "Ti", "note": "As the cell repeats, its added Na atoms form endless rows of sites under 4 Å apart. Its own record lists a doubt.", "r²SCAN+rVV10": 2.33, "PBEsol": 1.95, "LDA": 1.92, "HSE06": 3.47, "dielectric-dependent hybrid": 3.46}, {"member": "Zr", "note": "As the cell repeats, its added Na atoms form endless rows of sites under 4 Å apart. Its own record lists a doubt.", "r²SCAN+rVV10": 3.25, "PBEsol": 2.93, "LDA": 2.95, "HSE06": 4.38, "dielectric-dependent hybrid": 4.87}], "agreement": {"margin": 0.02, "all methods": {"on_each_member's_sign": {"agree": 3, "disagree": 0}, "on_each_pair's_order": {"agree": 2, "disagree": 0, "too_close_to_tell": 1}}, "PBEsol against r²SCAN+rVV10": {"on_each_member's_sign": {"agree": 3, "disagree": 0}, "on_each_pair's_order": {"agree": 3, "disagree": 0}, "mean_difference": -0.347, "mean_absolute_difference_as_percent_of_the_mean_size": 11.9, "mean_absolute_difference_in_changes_between_members_as_percent_of_their_mean_size": 6.5}, "LDA against r²SCAN+rVV10": {"on_each_member's_sign": {"agree": 3, "disagree": 0}, "on_each_pair's_order": {"agree": 3, "disagree": 0}, "mean_difference": -0.34, "mean_absolute_difference_as_percent_of_the_mean_size": 11.7, "mean_absolute_difference_in_changes_between_members_as_percent_of_their_mean_size": 12.0}, "HSE06 against r²SCAN+rVV10": {"on_each_member's_sign": {"agree": 3, "disagree": 0}, "on_each_pair's_order": {"agree": 3, "disagree": 0}, "mean_difference": 1.13, "mean_absolute_difference_as_percent_of_the_mean_size": 38.7, "mean_absolute_difference_in_changes_between_members_as_percent_of_their_mean_size": 3.3}, "dielectric-dependent hybrid against r²SCAN+rVV10": {"on_each_member's_sign": {"agree": 3, "disagree": 0}, "on_each_pair's_order": {"agree": 2, "disagree": 0, "too_close_to_tell": 1}, "mean_difference": 1.49, "mean_absolute_difference_as_percent_of_the_mean_size": 51.0, "mean_absolute_difference_in_changes_between_members_as_percent_of_their_mean_size": 63.0}}}]}